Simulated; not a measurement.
{"formula": "TlNiSO4", "space_group": "P2_1/m", "property": "magnetic ground state among collinear orders", "method": {"name": "r²SCAN+U (U = 2.4 eV on Ni)", "program": "dft", "known_error": "On oxides and halides with a U in our tests, it told rightly whether a magnet has a net moment or is an antiferromagnet in 158 of 184, missed measured ordered moments by 0.3 μB on average, and gave an order to 10 of 11 that really have none. Its competing phases and elements may have used any of our builds. Put on one zero, their energies agreed within 0.13 meV per atom in nine of ten, but about one magnetic run in fifty ended in another state."}, "notes": ["The moments are spins alone, and a site's is that within a sphere whose radius is about 0.4 of its atom's shortest bond.", "The values with spin–orbit coupling rest on a further run, with no atom moved and the spins started along c. All the others leave it out.", "In our tests on oxides, the gap in r²SCAN with a U missed measured ones by 0.5 eV on average, and was about as often too wide as too narrow.", "With spin–orbit coupling a gap in r²SCAN+U is usually too narrow, so it needn't be nearer the real one than the gap without."], "caution": "Some of these results are doubtful; see the notes after them.", "values": {"magnetic_order": "antiferromagnetic", "kind_of_order_is_decided_in_this_method": true, "net_moment_μB_per_formula_unit": 0.0, "site_moments_μB": {"Ni": [1.06, -1.06]}, "with_spin_orbit": {"sizes_of_spin_moments_μB": {"Ni": 1.09}}, "without_it_on_the_same_k_points": {"sizes_of_spin_moments_μB": {"Ni": 1.06}}, "list_of_orders": [{"order": "the ground state's order (spins opposed in half of the Ni–Ni pairs at 4.48 Å, half at 4.92 Å, half at 5.54 Å, all at 5.57 Å and all at 6.40 Å)", "energy_meV_per_magnetic_atom": -12.1}, {"order": "spins opposed in half of the Ni–Ni pairs at 4.48 Å, half at 4.92 Å, half at 5.54 Å, all at 5.57 Å and none at 6.40 Å", "energy_meV_per_magnetic_atom": -9.5}, {"order": "spins opposed in all of the Ni–Ni pairs at 4.48 Å, none at 4.92 Å, none at 5.54 Å, all at 5.57 Å and all at 6.40 Å", "energy_meV_per_magnetic_atom": -8.3}, {"order": "spins opposed in none of the Ni–Ni pairs at 4.48 Å, all at 4.92 Å, all at 5.54 Å, all at 5.57 Å and all at 6.40 Å", "energy_meV_per_magnetic_atom": -8.1}, {"order": "parallel spins", "energy_meV_per_magnetic_atom": 0}]}, "structure": {"cell": {"a": 5.569, "b": 6.331, "c": 6.396, "beta": 100.54}, "sites": [["Tl", "2e", 0.1237, 0.25, 0.2899], ["Ni", "2e", 0.621, 0.25, 0.2946], ["S", "2e", 0.4994, 0.25, 0.7516], ["O", "2e", 0.6191, 0.25, 0.9753], ["O", "2e", 0.6948, 0.25, 0.6213], ["O", "4f", 0.3362, 0.0645, 0.6966]], "relaxed_in": "r²SCAN+U (U = 2.4 eV on Ni)", "starting_structure": "a calculated one from the Alexandria database"}, "ground_state": {"method": "r²SCAN+U", "program": "dft", "energy_above_hull_meV_per_atom": 172}, "notes_on_the_results": {"notes": ["By their coarse meshes of k-points, the list's energies can be several meV off.", "The crystal's relaxation moved far from the starting structure.", "Spins are opposed in half of the Ni–Ni pairs at 4.48 Å and in half at 4.92 Å. The spins form alternating (1 1 −1) layers, 3.7 Å apart.", "This is the lowest state found from 23 collinear starts. The list's distances and energies, per Ni, are from rougher runs with fewer k-points, on the structure relaxed from parallel spins. With the full k-points, and relaxed only where that promised a gain, this state lies 10.6 meV per Ni below parallel spins. Relaxing this order promised next to no gain, so its structure is the one to which the parallel start relaxed. The list leaves out further states, from −5.0 up.", "The electrons with a U may settle in several states, and this is the lowest that a search found in this cell."]}}